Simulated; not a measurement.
{"formula": "CsHg2AuCl8", "space_group": "P-1", "property": "Bader charges", "method": {"name": "r²SCAN+rVV10, with Bader's analysis of the density", "program": "our DFT code", "known_error": "In our tests on over 100 crystals, our DFT code's and VASP's mean charges of an element differed by 0.01 e in the median, and by about 0.3 e at most, in perchlorates, where our DFT code's match a calculation with all the electrons."}, "notes": ["Sites are numbered by element in the order of the structure's list, and are given only where an element's atoms differ by 0.05 e or more.", "A Bader charge is not an oxidation state: in a salt it's usually smaller, and in an alloy it also counts how the atoms share the space.", "Our own script averages the atoms' charges, and gives any maximum of the density on a bond between two like atoms of a non-metal or metalloid to those atoms.", "The values leave out spin–orbit coupling.", "The remaining notes are on the crystal's structure and ground state.", "In our tests on compounds of Rh, Ir, Pd, Pt or Au with oxygen or a halogen, the gap in r²SCAN+rVV10 was typically 30 to 50% narrower than HSE06's, which may itself be too wide."], "caution": "The crystal's structure or ground state is in some doubt; see the notes after the results.", "values": {"mean_charges_e": {"Cs": 0.89, "Hg": 0.87, "Au": 0.87, "Cl": -0.44}, "charges_of_unlike_sites_e": {"Cl1": -0.41, "Cl2": -0.41, "Cl3": -0.49, "Cl4": -0.44}, "mean_basin_volumes_Å3": {"Cs": 39.5, "Hg": 24.9, "Au": 18.7, "Cl": 30.9}}, "structure": {"cell": {"a": 6.553, "b": 6.787, "c": 9.106, "alpha": 81.83, "beta": 77.77, "gamma": 67.75}, "sites": [["Cs", "1a", 0, 0, 0], ["Hg", "2i", 0.4554, 0.4968, 0.7179], ["Au", "1b", 0, 0, 0.5], ["Cl", "2i", -0.0537, 0.7737, 0.7071], ["Cl", "2i", 0.0465, 0.7382, 0.3463], ["Cl", "2i", 0.3817, 0.3033, 0.9413], ["Cl", "2i", 0.4841, 0.2497, 0.471]], "relaxed_in": "r²SCAN+rVV10", "starting_structure": "a calculated one from the Alexandria database"}, "ground_state": {"method": "r²SCAN+rVV10", "program": "our DFT code", "energy_above_hull_meV_per_atom": 53, "magnetic_order": "none"}, "notes_on_the_results": {"notes": ["The basins leave out 3% of the cell, where the density is under 0.001 electrons per bohr³.", "The remaining notes are on the crystal's structure and ground state.", "The crystal's relaxation moved far from the starting structure."]}, "run_times": {"this_property": ["Our DFT code, r²SCAN+rVV10 single point with Bader charges (12 atoms, 120 k-points): 8 s on 16 vCPUs (AMD EPYC)."]}}